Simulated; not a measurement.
{"formula": "Pd7Pt", "space_group": "Fm-3m", "property": "magnetic ordering temperature, exchange couplings and magnons", "method": {"name": "r²SCAN linear response, with a classical Monte Carlo", "program": "The DFT code and UppASD 6.0.2"}, "notes": ["The spins are turned slightly, with all the electrons free to relax, and the energy is mapped on E = −Σ J e·e over pairs of unit vectors, so a positive J favours parallel spins.", "The Curie–Weiss temperature is much rougher than an ordering temperature, and can have the wrong sign where couplings compete.", "A coupling's neighbours are the number of such pairs that an atom of its first site has, on average.", "An element's sites are numbered as they come in the structure.", "The values leave out spin–orbit coupling.", "The remaining notes are on the crystal's structure and ground state.", "The magnetic orders were compared without spin–orbit coupling, which is strong on Pt, and can change which is lowest."], "caution": "Some of these results are doubtful; see the notes after them.", "values": {"curie_temperature_K": 309, "mean_field_temperature_K": 403, "curie_weiss_temperature_K": 402, "model_keeps_the_order": true, "magnon_bandwidth_meV": 774, "mean_spins_with_what_they_induce_μB": {"Pd1": 0.39, "Pd2": 0.37, "Pt": 0.43}, "chief_couplings": [{"pair": "Pd1–Pd2", "distance_Å": 2.77, "neighbours": 12, "J_meV": 8.7}, {"pair": "Pd2–Pd2", "distance_Å": 2.77, "neighbours": 8, "J_meV": 6.1}, {"pair": "Pd2–Pd2", "distance_Å": 3.92, "neighbours": 2, "J_meV": 2.3}, {"pair": "Pd2–Pd2", "distance_Å": 3.92, "neighbours": 4, "J_meV": 0.7}, {"pair": "Pd2–Pd2", "distance_Å": 4.8, "neighbours": 8, "J_meV": -0.7}, {"pair": "Pd2–Pd2", "distance_Å": 4.8, "neighbours": 8, "J_meV": -0.2}, {"pair": "Pd2–Pd2", "distance_Å": 5.54, "neighbours": 12, "J_meV": {"from": 1.3, "to": 2.2}}, {"pair": "Pd2–Pt", "distance_Å": 2.77, "neighbours": 2, "J_meV": 10.6}, {"pair": "Pd1–Pt", "distance_Å": 3.92, "neighbours": 6, "J_meV": 0.7}, {"pair": "Pd1–Pd1", "distance_Å": 5.54, "neighbours": 12, "J_meV": 2.1}]}, "structure": {"cell": {"a": 7.833}, "sites": [["Pd", "4a", 0, 0, 0], ["Pd", "24d", 0, 0.25, 0.25], ["Pt", "4b", 0.5, 0.5, 0.5]], "relaxed_in": "r²SCAN", "starting_structure": "a calculated one from the Alexandria database"}, "ground_state": {"method": "r²SCAN", "program": "dft", "energy_above_hull_meV_per_atom": 0, "magnetic_order": "ferromagnetic"}, "notes_on_the_results": {"notes": ["In this calculation it is a metal.", "All of one atom's couplings add up to: Pd1 +102, Pd2 +101, Pt +123 meV. The model fades them out between 12 and 24 Å, and each sum is of the faded ones, though the chief couplings are given whole.", "In the model this order is stable against every small turn, so no spiral, canting or other order lies lower.", "Moments this small change their size as they turn, which the model leaves out, so the temperatures may be wrong by a factor of two or more.", "The magnons are from linear spin-wave theory without anisotropy, and the stiffness D of ħω = Dq² is 298 meV Å². That is an exchange stiffness A of 3.0 pJ/m. But the long waves depend too much on distant couplings for that to be given as a value. The higher magnons would be broadened by the electrons' spin flips. The model holds these small moments at a fixed size, so its magnons may be far off.", "The response is on a k-mesh of 729 points, with a smearing of 0.1 eV.", "A metal's distant couplings converge slowly. In our test on 142 metals of up to 16 atoms, by the force theorem, a k-mesh 1.5 times as fine, with the couplings faded out by 36 Å, changed the mean-field temperature by a median 1%. It changed those stiffnesses and magnon speeds that we would give as values by a median 3%, and one in ten by over 14%, and it reversed the order's stability against small turns in 9 of the metals.", "The remaining notes are on the crystal's structure and ground state.", "DFT often gives a metal weak moments that the real one lacks, so this one's may not be real."]}, "run_times": {"this_property": ["r²SCAN single point (8 atoms, 5×5×5 k-mesh, spin-polarised, light settings): 6 s on 4 vCPUs (AMD EPYC).", "r²SCAN single point with exchange couplings (8 atoms, 9×9×9 k-mesh, spin-polarised): 6.0 min on 8 vCPUs (Intel Xeon).", "UppASD, classical Heisenberg Monte Carlo temperature scan with the model's ground state and spin waves (8 spins and 15,696 couplings per cell, supercells of some thousands of spins): 12 min on 4 vCPUs (AMD EPYC).", "Together these used 98 vCPU-minutes."]}}